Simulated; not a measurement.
{"formula": "Rb2CdMnF6", "space_group": "Fm-3m", "property": "refractive index and optical absorption", "method": {"name": "r²SCAN+U by independent particles, moved to HSE06's gap, without excitons, local fields, phonons or spin–orbit coupling", "program": "dft", "known_error": "We have no test on magnets, and in our tests on 54 other crystals with direct gaps over 1.2 eV, it missed the refractive index measured below the gap by 3% on average."}, "notes": ["In a magnet one shift for all transitions is crude, and those within an ion's own shell, which colour many such crystals, are missing. Its magnetic order, with its orbitals, has less symmetry than the given structure, and so adds to any difference between polarisations. Domains, or warmth, would average that part out.", "The onsets share the error of HSE06's gap. We have no test on such magnets, and in our tests on 44 magnetic insulators of 3d metals HSE06 missed the measured gap by 0.7 eV on average.", "The remaining notes are on the crystal's structure and ground state.", "In our tests on five chlorides and bromides, the gap in r²SCAN with a U was up to 1.5 eV too narrow. We have tested no fluoride, whose gap may be several eV too narrow.", "r²SCAN+U can choose the wrong magnetic order, or give one to a crystal that really has none."], "caution": "Some of these results are doubtful; see the notes after them.", "values": {"refractive_index_at_long_wavelengths": 1.51, "electronic_permittivity": 2.29, "refractive_index_at_589_nm": 1.53, "abbe_number": 60, "onset_of_direct_absorption_at_1_per_μm_eV": 4.78, "onset_above_band_gap_eV": 0.96, "onset_of_direct_absorption_at_10_per_μm_eV": 5.62, "direct_absorption_at_589_nm_per_μm": 0, "efficiency_of_an_ideal_solar_cell_0.5_μm_thick_by_direct_absorption_percent": 0.0}, "structure": {"cell": {"a": 8.65}, "sites": [["Rb", "8c", 0.25, 0.25, 0.25], ["Cd", "4a", 0, 0, 0], ["Mn", "4b", 0.5, 0.5, 0.5], ["F", "24e", 0.2564, 0, 0]], "relaxed_in": "r²SCAN+U (U = 1.7 eV on Mn)", "starting_structure": "a calculated one from the Alexandria database"}, "ground_state": {"method": "r²SCAN+U", "program": "dft", "energy_above_hull_meV_per_atom": 0, "magnetic_order": "antiferromagnetic"}, "notes_on_the_results": {"notes": ["Every transition is moved up by 1.05 eV, which makes the least direct gap 3.82 eV, as in HSE06. That is also its band gap.", "The transition across r²SCAN+U's least direct gap is forbidden or nearly so: its Kane energy 2|p|²/m is under 0.01 eV. No transition at that point up to 3.0 eV higher has a mean Kane energy of 1 eV.", "Direct absorption that is under 1 per μm, but can still matter in a thick piece, begins at the least direct gap of 3.82 eV.", "Some polarisation reaches 1 per μm at 4.72 eV, and at 4.91 eV all of them do, a spread of 0.18 eV.", "Up to 11 eV, the mean ε₂, smoothed by 0.1 eV, has peaks of 0.78 at 5.8 eV, 0.82 at 9.1 eV and 2.4 at 10.4 eV.", "The order of its spins splits polarisations that the given structure makes alike, so the spread of the onsets is unsure, and the birefringence may owe something to that order."]}, "run_times": {"this_property": ["HSE06 single point with band energies (20 atoms, 32 k-points, bands at 1 k-point, spin-polarised): 36 s on 16 vCPUs (Intel Xeon).", "r²SCAN+U single point with independent-particle optics (20 atoms, 108 k-points, 172 bands, k·p interpolation between the k-points, spin-polarised): 3.9 min on 4 vCPUs (Intel Xeon).", "r²SCAN+U single point with independent-particle optics (20 atoms, 108 k-points, 1 k-point for the optics, 44 empty bands, spin-polarised): 23 s on 16 vCPUs (Intel Xeon).", "Together these used 31 vCPU-minutes."]}}